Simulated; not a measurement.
{"formula": "K2NiBr6", "space_group": "Fm-3m", "property": "electric field gradients and quadrupole couplings", "method": {"name": "r²SCAN+U+rVV10 (U = 2.4 eV on Ni)", "program": "dft", "known_error": "In our tests on 74 crystals, none a known magnet or with a U, 83 quadrupole couplings lay typically 10% from the measured ones, but small ones can be far off, and in four salts with nearly degenerate d orbitals Fe's Mössbauer splittings were mostly 1.6 to 3 times too large."}, "notes": ["The gradients are for atoms at rest. Vzz is the tensor's principal value of largest size. A coupling is the size of eQVzz/h, for the isotope's tabulated quadrupole moment Q (Stone, IAEA, INDC(NDS)-0833, 2021).", "The gradients are those of the magnetic state, whose order, uneven filling of the orbitals or slight distortion can give a site a gradient or an asymmetry that the structure's symmetry forbids. Where it makes a site's atoms differ, the largest is given. An NQR line leaves out the hyperfine field of that order, which would split it.", "The remaining notes are on the crystal's structure and ground state.", "r²SCAN+U+rVV10 can choose the wrong magnetic order, or give one to a crystal that really has none."], "caution": "The crystal's structure or ground state is in some doubt; see the notes after the results.", "structure": {"cell": {"a": 10.007}, "sites": [["K", "8c", 0.25, 0.25, 0.25], ["Ni", "4a", 0, 0, 0], ["Br", "24e", 0.2429, 0, 0]], "relaxed_in": "r²SCAN+U+rVV10 (U = 2.4 eV on Ni)", "starting_structure": "a calculated one from the Open Quantum Materials Database"}, "values": {"sites": {"K": {"Vzz_1e21_V_per_m2": 0.0}, "Ni": {"Vzz_1e21_V_per_m2": 0.0}, "Br": {"Vzz_1e21_V_per_m2": 40.5, "asymmetry": 0.0, "Vzz_axis": "along ⟨100⟩ (towards a neighbouring Ni)", "isotope": "79Br", "quadrupole_coupling_size_MHz": 302, "highest_NQR_line_MHz": 151}}}, "ground_state": {"method": "r²SCAN+U+rVV10", "program": "dft", "energy_above_hull_meV_per_atom": 110, "magnetic_order": "ferrimagnetic"}, "notes_on_the_results": {"notes": ["Among the atoms of Br, Vzz lies along 3 different directions.", "By Löwdin's projections, Br's p orbital along the axis of Vzz holds 1.58 electrons, and the two across it 1.92 each on average. These counts move charge from anions to cations, so they compare only between sites with like neighbours, and to about 0.03 electron. In our tests such counts followed large changes of a gradient, but not always those of about 10%.", "The remaining notes are on the crystal's structure and ground state.", "The crystal's relaxation began in space group I4/m with 9 atoms in the primitive cell, and ended within 0.03 Å of the higher symmetry of space group Fm-3m.", "The electrons with a U may settle in several states, and this is the lowest that a search found in this cell.", "The crystal comes out as a metal with its U, which suits insulators: a U favours moments, and an order of charges or orbitals that would open a gap can be missed."]}, "run_times": {"this_property": ["r²SCAN+U+rVV10 single point with electric field gradients, 2 runs (9 atoms, spin-polarised): 52 s (9×9×9 k-mesh) and 79 s (12×12×12 k-mesh) on 16 vCPUs (Intel Xeon).", "r²SCAN+U+rVV10 single point (9 atoms, 8×8×8 k-mesh, spin-polarised): 31 s on 16 vCPUs (Intel Xeon).", "Together these used 43 vCPU-minutes."]}}